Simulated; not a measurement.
{"formula": "Zr2As2TeSe", "space_group": "Imm2", "property": "surface energy and work function", "of": {"face": "(0 1 1)", "terminations": ["Te, with As at 0.16 Å beneath it as cut", "Se, with As at 0.13 Å beneath it as cut"]}, "method": {"name": "r²SCAN on a slab", "program": "dft", "known_error": "In our r²SCAN tests, work functions were 0.2 eV too low on average and up to 0.7 (37 faces of 16 crystals), and five elements' mean surface energies within 21% of measurement; compounds' are untested."}, "notes": ["The surface stress is rough: in our test on one face of a metal, it went from 0.8 to 1.9 N/m with the mesh and the thickness.", "The cut breaks 3.8 As–As (2.56 Å), 3.8 Zr–Se (2.93 Å) and 3.8 Zr–Te (2.88 Å) bonds per nm², for the two new faces together.", "The slab's two sides differ, so its energy and stress are their means, and any pair of numbers is in the order of the terminations.", "The slab is bare and stoichiometric. A learned potential (PET-OMat) chose its cut and starting positions, from which r²SCAN relaxed it, with its middle held. A reconstruction may have been missed, and no other thickness was tried.", "The values leave out spin–orbit coupling."], "caution": "The crystal's structure or ground state is in some doubt; see the notes after the results.", "structure": {"cell": {"a": 3.702, "b": 5.348, "c": 13.264}, "sites": [["Zr", "2a", 0, 0, 0], ["Zr", "2a", 0, 0, 0.2498], ["As", "4d", 0, 0.2394, 0.6234], ["Te", "2b", 0, 0.5, 0.3314], ["Se", "2b", 0, 0.5, 0.9101]], "relaxed_in": "r²SCAN", "starting_structure": "a calculated one from the Open Quantum Materials Database", "slab": {"atoms": 18, "thickness_A": 14.9, "surface_cell": {"a": 3.7, "b": 7.39, "gamma": 75.5}}}, "values": {"mean_surface_energy_J_per_m2": 0.43, "work_function_eV": [5.11, 5.1], "mean_tensile_surface_stress_averaged_over_directions_N_per_m": 1.0, "outer_atoms_move_out_from_slab_middle_A": [{"Te": 0.44}, {"Se": 0.21}]}, "ground_state": {"method": "r²SCAN", "program": "dft", "energy_above_hull_meV_per_atom": 38, "magnetic_order": "none"}, "notes_on_the_results": {"notes": ["The remaining notes are on the crystal's structure and ground state.", "The ground state's bands, in r²SCAN, touch or overlap only slightly, and that functional can close a real gap."]}, "run_times": {"this_property": ["The learned potential PET-OMat, first guess at the structure, which DFT may not use (6 atoms): 8 s on 4 vCPUs (Intel Xeon).", "The learned potential PET-OMat, screening and relaxations of candidate slabs, 3 runs (at most 112 atoms): from 32 s (1 face) to 96 s (13 faces) on 16 vCPUs, summing to 2.7 min.", "r²SCAN relaxation in a fixed cell, 3 runs (cell with vacuum): from 37 s (12 atoms, 70 k-points, 6 steps) to 64 s (30 atoms, 30 k-points, 7 steps) on 16 vCPUs (Intel Xeon), summing to 2.6 min.", "r²SCAN single point, 6 runs: from 13 s (12 atoms, 165 k-points, cell with vacuum) to 94 s (18 atoms, 120 k-points, cell with vacuum) on 16 vCPUs, summing to 5.0 min.", "Together these used 2.8 vCPU-hours.", "These runs were for 3 cuts of its faces together."]}}